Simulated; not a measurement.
{"formula": "GaSe2", "space_group": "P1", "property": "point defect", "of": {"defect": "Br on Se's site", "site": ["Se", "1a", 0.4973, 0.8919, 0.2387]}, "method": {"name": "r²SCAN+rVV10 supercell at one k-point, searched from several starting structures in PBEsol, corrected for its size, and set against HSE06's band edges", "program": "VASP 6.6.1, with our DFT code for the band edges and the permittivity, and pydefect 0.10.1 for the correction"}, "notes": ["Charges from +1 to −1 were calculated, in a supercell of 48 atoms whose images lie 10.6 Å apart. There, at one mean-value k-point, away from Γ, VASP relaxed 14 defect structures with PBEsol, and then, with r²SCAN+rVV10, the best at each charge that the defect held. A relaxation stops, often at its first step in the second functional, once it is predicted to gain under 4 meV more in the first or 8 meV in the second, and that gain is counted. One that runs out of steps may have up to 50 meV left. The size correction (after Kumagai and Oba) uses a static permittivity of 8.3 to 17.6 by axis. Of three sites it is on the one that is lowest at a charge of +1, by 0.24 and 0.38 eV in PBEsol. Its other charges were started only there, and on another site its levels may differ. Of the four sites that Se has, only three were calculated.", "Only the nearest neighbours are listed, so longer bonds may be left out."], "caution": "Some of these results are doubtful; see the notes after them.", "structure": {"cell": {"a": 3.849, "b": 6.041, "c": 6.901, "alpha": 69.54, "beta": 87.06, "gamma": 81.91}, "sites": [["Ga", "1a", 0, 0, 0], ["Ga", "1a", 0.324, 0.582, 0.739], ["Se", "1a", 0.1234, 0.9949, 0.6667], ["Se", "1a", 0.4014, 0.4863, 0.4292], ["Se", "1a", 0.4973, 0.8919, 0.2387], ["Se", "1a", 0.8427, 0.4184, 0.9709]], "relaxed_in": "r²SCAN+rVV10", "starting_structure": "a calculated one from the Alexandria database"}, "values": {"host_band_gap_eV": 1.6, "stable_charges": [1, -1], "transition_levels": [{"charges": "+1/-1", "above_valence_band_eV": 0.93, "below_conduction_band_eV": 0.68}], "formation_energy_with_fermi_level_at_valence_band_top_eV": {"+1": 0.61, "0": 1.73, "-1": 2.46}, "formation_energy_with_fermi_level_in_mid_gap_eV": 1.41, "growth_for_these_energies": {"favours_the_defect": "most", "chemical_potentials_from_elements_at_0_K_eV": {"Br": -1.08, "Se": 0.0}, "in_equilibrium_with": ["the phases into which the crystal would decompose, in its place", "Br₂ gas at 1000 K and 1 bar", "elemental Se"]}, "capture_of_a_carrier": {"charge_before": 0, "captures": "electron", "zero_phonon_line_eV": 0.86, "relaxation_energy_eV": 0.98, "mean_phonon_energy_meV": 9, "huang_rhys_factor": 105.0, "classical_barrier_to_nonradiative_capture_eV": 0.0, "emission_peak_if_radiative_eV": null, "emission_width_at_300_K_eV": null}}, "ground_state": {"method": "r²SCAN+rVV10", "program": "our DFT code", "energy_above_hull_meV_per_atom": 82, "magnetic_order": "none"}, "notes_on_the_results": {"notes": ["Aligned by the mean electrostatic potential, HSE06's valence-band top lies 0.31 eV below r²SCAN+rVV10's, and its conduction-band bottom 0.25 eV above r²SCAN+rVV10's, whose gap is 1.04 eV with the supercell's settings. Unless it is said below, a deep level stays put while those edges move, so its depth changes by that edge's shift.", "The level (+1/−1) takes more than one electron at once (negative U), and there the charge 0 lies 0.19 eV higher.", "At a charge of +1, it has 2 Ga at 2.50 to 2.53 Å, where Se had 1 Se at 2.41 Å and 2 Ga at 2.45 to 2.48 Å (of which 1 Se is now 3.18 Å away), and lies 0.3 Å off the site, and one Se atom has moved 0.9 Å away from the defect's site. At a charge of −1, it has 2 Ga at 2.45 to 2.54 Å, where Se had 1 Se at 2.41 Å and 2 Ga at 2.45 to 2.48 Å (of which 1 Se is now 3.38 Å away), and lies 0.8 Å off the site, and one Ga atom has moved 1.3 Å off its site.", "These energies put the crystal 82 meV per atom above its competing phases of other formulas, so it is taken as level with them, which narrows the chemical potentials' range or fixes them.", "At a charge of 0 the defect can capture an electron from the conduction-band bottom, which frees 0.86 eV. The atoms then move, by 18.9 amu^½ Å in mass-weighted distance, and give 0.98 eV to phonons, which is more than that, so it gives off no light. Of that relaxation, 0.04 eV is the correction for the cell's size, mostly for the ions' polarisation beyond it. The motion and its forces are only those within the cell. By the forces that set off that motion, the phonons' mean energy is 9 meV, and so the Huang–Rhys factor is 105. The two states' parabolas cross 0.00 eV up, which is the classical barrier to capture without light. Any error in HSE06's gap passes into these energies. This capture is at the level (0/−1), 0.74 eV above the valence-band top and 0.86 eV below the conduction-band bottom. That isn't among the levels above, since the state at a charge of 0 misses being stable by 0.19 eV where it comes nearest. In that state, with one unpaired electron and 55% of the atoms' spin on one Se, it has 2 Ga at 2.46 to 2.50 Å, where Se had 1 Se at 2.41 Å and 2 Ga at 2.45 to 2.48 Å (of which 1 Se is now 3.05 Å away), and lies 0.3 Å off the site. Stiff modes rule the phonons' mean energy, so the Huang–Rhys factor is a lower bound. In our tests in GaN, this method's emission peaks were 0.15 to 0.9 eV too low.", "Br₂ is taken as no richer than at 1000 K and 1 bar, and all else is at 0 K. No growth is in equilibrium with so unstable a crystal. Its own atoms' chemical potentials are on average 0.08 eV higher than those that are used, and one element's may be many times that, which would shift the formation energies, but not the levels.", "The remaining notes are on the crystal's structure and ground state.", "At its size, the gap in r²SCAN+rVV10 is typically 20 to 40% too narrow, by our tests, and can be under half the real one."], "on_the_method": {"known_error": "Twenty donors' levels were 0.15 eV from measured ones on average, but the seven deeper than 0.1 eV were 0.4 off and the worst 1.4; formation energies were 0.5 eV off for Schottky and Frenkel pairs, nearly all in halides, and a like calculation of neutral oxygen vacancies was 0.8 eV off."}}, "run_times": {"this_property": ["Our DFT code, r²SCAN single point, 2 runs (6 atoms): 13 s (72 k-points) and 30 s (280 k-points) on 4 vCPUs (AMD EPYC).", "Our DFT code, r²SCAN single point with band energies, 3 runs (6 atoms, 72 k-points): from 17 s (bands at 75 k-points) to 27 s (bands at 216 k-points) on 4 vCPUs (AMD EPYC), summing to 66 s.", "Our DFT code, HSE06 single point with band energies (6 atoms, 112 k-points, bands at 4 k-points): 2.2 min on 16 vCPUs (AMD EPYC).", "Our DFT code, r²SCAN single point with band energies (6 atoms, 144 k-points, bands at 4 k-points): 24 s on 4 vCPUs (Intel Xeon).", "Our DFT code, r²SCAN DFPT Γ-point phonons, permittivity and Born charges with their ground state (6 atoms, 160 k-points, 576-point k-mesh for the density and further k-points of its own for the field's response): 1.9 min on 16 vCPUs (AMD EPYC).", "pydefect, finite-size charge corrections, 15 runs: 2 to 3 s each on 4 vCPUs (AMD EPYC), summing to 32 s.", "Its runs, timed or not, include those on the perfect crystal, and any on an element, but not those behind its hull of competing phases."]}}